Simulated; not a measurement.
{"formula": "NiCoGaO4", "space_group": "P4_122", "property": "relaxed structure and formation energy", "method": {"name": "r²SCAN+U (U = 2.4 eV on Ni and 2.3 eV on Co)", "program": "dft", "known_error": "On oxides and halides with a U in our tests, it missed measured formation enthalpies by 0.03 eV per atom and volumes by 1% on average. Its competing phases and elements may have used one too. Put on one zero, their energies agreed within 0.13 meV per atom in nine of ten, but about one magnetic run in fifty ended in another state."}, "notes": ["A learned potential took the relaxation's first steps, and DFT finished it. No distortion of lower symmetry was looked for, except any that an order of spins or orbitals brings, so the crystal may be unstable against one.", "The hull is built from a list of measured and predicted phases of these elements, in the same method. Most of those were relaxed by a learned potential and then loosely by DFT, which in a few left the potential's cell as it was.", "The energies of the metals with a U, and of O₂, F₂ and Cl₂, each have a shift that is fitted to measured formation enthalpies.", "A label such as O1 counts that element's sites, in the structure's order.", "Our list of phases has no other structure of this formula, so none was compared.", "Its gap is called direct or indirect in the zone of the magnetic cell, which is twice as large as the crystal's primitive cell and folds its bands.", "In our tests on oxides of divalent Mn or Ni, the gap in r²SCAN with a U was mostly too narrow, by up to 1.8 eV.", "r²SCAN+U can choose the wrong magnetic order, or give one to a crystal that really has none."], "structure": {"cell": {"a": 5.779, "c": 8.102}, "sites": [["Ni", "4a", 0, 0.2489, 0], ["Co", "4b", 0.5, 0.2518, 0], ["Ga", "4c", 0.2533, 0.2533, 0.375], ["O", "8d", 0.0173, 0.264, 0.748], ["O", "8d", 0.2631, 0.486, 0.9868]], "relaxed_in": "r²SCAN+U (U = 2.4 eV on Ni and 2.3 eV on Co)", "before_relaxation": {"source": "a guess, made by putting other elements into another crystal's structure, and relaxing or resizing it with learned potentials", "space_group": "P4_122", "cell": {"a": 5.772, "c": 8.128}, "sites": [["Ni", "4a", 0, 0.2484, 0], ["Co", "4b", 0.5, 0.2507, 0], ["Ga", "4c", 0.254, 0.254, 0.375], ["O", "8d", 0.0169, 0.2636, 0.749], ["O", "8d", 0.2629, 0.4848, 0.9863]]}}, "values": {"formation_energy_eV_per_atom": -1.596, "energy_above_hull_meV_per_atom": 0, "band_gap_eV": 2.16, "gap_is_direct": false, "least_direct_gap_eV": 2.36, "density_g_per_cm3": 6.17, "volume_Å3_per_atom": 9.66, "magnetic_order": "antiferromagnetic", "kind_of_order_is_decided_in_this_method": true, "net_moment_μB_per_formula_unit": 0.0, "dimensions_of_bonding": 3, "is_polar": false, "nearest_neighbours_Å": {"Ga–O": 1.86, "Co–O": 1.92, "Ni–O": 2.03}, "neighbours": {"Ni": "6 O (2 at 2.03 and 4 at 2.05 Å) [NiO₆ octahedron, angles 83 to 97°]", "Co": "6 O (4 at 1.92 and 2 at 1.93 Å) [CoO₆ octahedron, angles 84 to 94°]", "Ga": "4 O (2 at 1.86 and 2 at 1.88 Å) [GaO₄ tetrahedron]", "O1": "1 Ga at 1.86 Å, 1 Co at 1.92 Å and 2 Ni at 2.03 and 2.05 Å", "O2": "1 Ga at 1.88 Å, 2 Co at 1.92 and 1.93 Å and 1 Ni at 2.05 Å"}, "shortest_distances_of_other_pairs_Å": {"Co–Co": 2.87, "Ni–Ni": 2.87, "Ni–Co": 2.89, "Co–Ga": 3.35, "Ni–Ga": 3.37, "Ga–Ga": 3.5}, "lowest_mixture_of_other_formulas": [{"formula": "NiGa2O4", "space_group": "P4_122", "share_of_atoms": 0.5, "formation_energy_eV_per_atom": -1.951, "structure_is_from": "OQMD"}, {"formula": "Co3O4", "space_group": "Fd-3m", "share_of_atoms": 0.333, "formation_energy_eV_per_atom": -1.309, "structure_is_from": "the Materials Project"}, {"formula": "Ni7O8", "space_group": "Fm-3m", "share_of_atoms": 0.153, "formation_energy_eV_per_atom": -1.166, "structure_is_from": "our own calculations"}, {"formula": "O2", "share_of_atoms": 0.014}], "energy_above_that_mixture_meV_per_atom": -6}, "notes_on_the_results": {"notes": ["Through its 6 O, Ni shares edges with 2 Ni and 4 Co, and corners with 6 Ga. Through its 6 O, Co shares edges with 4 Ni and 2 Co, and corners with 6 Ga. Through its 4 O, Ga shares corners with 6 Ni and 6 Co.", "The formation energy is relative to Ni's fitted energy, Co's fitted energy, α-Ga and O₂'s fitted energy.", "The relaxed crystal is itself among the listed phases, one built by analogy with a form of NiGaCrO₄.", "Occupations of the d shells' natural orbitals, out of 1 for each spin, with U = 2.3 eV on Co and 2.4 eV on Ni: Ni, majority 1.00 × 3, 0.99 × 2 and minority 1.00 × 2, 0.99, 0.15 × 2; Co, 1.00 × 2, 0.99, 0.32, 0.31 in both spins."]}, "run_times": {"relaxation_and_ground_state": ["The learned potential PET-OMat, first guess at the structure, which DFT may not use (28 atoms): 8 s on 4 vCPUs (Intel Xeon).", "r²SCAN+U single point, 7 runs (28 atoms): from 20 s (32 k-points, light settings) to 67 s (36 k-points, spin-polarised) on 4 vCPUs (AMD EPYC), summing to 5.9 min.", "r²SCAN+U single point, 9 runs (spin-polarised, light settings): from 24 s to 56 s (both of those: 28 atoms, 108 k-points) on 16 vCPUs (AMD EPYC), summing to 5.5 min.", "r²SCAN+U search for the lowest filling of the orbitals, 2 runs (28 atoms, 8 k-points, spin-polarised, light settings): 13 to 14 min each on 4 vCPUs (AMD EPYC).", "r²SCAN+U relaxation, 5 runs (spin-polarised): from 36 s (28 atoms, 36 k-points, 5 steps) to 4.5 min (56 atoms, 96 k-points, 4 steps) on 16 vCPUs (AMD EPYC), summing to 8.4 min.", "r²SCAN+U single point with band energies, 3 runs (56 atoms, 96 k-points, spin-polarised): from 3.4 min (bands at 14 k-points) to 4.7 min (bands at 43 k-points) on 16 vCPUs (AMD EPYC), summing to 12 min.", "Together these used 9.1 vCPU-hours."]}}